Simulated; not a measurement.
{"formula": "MoF5", "space_group": "C2/m", "property": "relaxed structure and ground state", "method": {"name": "r²SCAN0", "program": "dft", "in_general": "The crystal is relaxed with density functional theory in a plane-wave PAW code, using r²SCAN0, a hybrid of r²SCAN with a quarter of exact exchange, with spin. DFT starts from a learned potential's guess (PET-MAD or PET-OMat) where that lies near the starting structure, and from the starting structure too where the guess goes far. A few collinear magnetic orders are tried wherever a moment survives, and the relaxation keeps the starting symmetry unless such an order lowers it. All this is at 0 K, for perfectly ordered crystals, without zero-point energy, spin–orbit coupling, a Hubbard U or long-range dispersion forces. Here r²SCAN relaxes each crystal first and searches its magnetic orders. r²SCAN0 then relaxes it again on a coarser k-mesh, and its energy is corrected to the usual mesh by the change that r²SCAN shows between the two. In HSE06, where we tested it, that leaves an error of about 2 meV per atom in an insulator, and up to 20 in a metal. Where both functionals give a crystal no moments and a gap of over 0.15 eV, and r²SCAN shows that the coarser mesh displaces its structure, that is corrected in the same way."}, "values": {"volume_Å3_per_atom": 14.84, "density_g_per_cm3": 3.56, "formation_energy_eV_per_atom": -2.737, "band_gap_eV": 3.69, "least_direct_gap_eV": 3.69, "magnetic_order": "ferrimagnetic", "net_spin_moment_μB_per_formula_unit": 0.0, "largest_atomic_spin_moment_μB": 0.48}, "structure": {"cell": {"a": 9.622, "b": 14.225, "c": 5.227, "beta": 95.37}, "sites": [["Mo", "4g", 0, 0.2037, 0], ["Mo", "4i", 0.2583, 0, 0.7571], ["F", "4i", 0.1369, 0, 0.4748], ["F", "4i", 0.3247, 0, 0.0901], ["F", "8j", 0.0988, 0.1825, 0.3032], ["F", "8j", 0.1161, 0.2919, 0.8846], ["F", "8j", 0.1275, 0.1017, 0.8748], ["F", "8j", 0.1286, 0.4079, 0.346]], "relaxed_in": "r²SCAN0", "starting_structure": "a calculated one from the Materials Project", "before_relaxation": {"space_group": "C2/m", "cell": {"a": 9.505, "b": 14.109, "c": 5.052, "beta": 96.62}, "sites": [["Mo", "4g", 0, 0.2069, 0], ["Mo", "4i", 0.2596, 0, 0.7422], ["F", "4i", 0.1328, 0, 0.4434], ["F", "4i", 0.3372, 0, 0.0886], ["F", "8j", 0.1055, 0.1878, 0.3192], ["F", "8j", 0.1186, 0.2966, 0.8807], ["F", "8j", 0.1272, 0.1024, 0.8696], ["F", "8j", 0.1272, 0.4053, 0.3667]]}}, "notes_on_the_results": {"notes": ["Relaxed MoF₅: space group C2/m, 24 atoms in the primitive cell, 14.84 Å³ per atom, 3.56 g/cm³", "Neighbours: Mo1 and Mo2 have 6 F (4 at 1.79 to 1.82 and 2 at 2.05 Å) [MoF₆ octahedron, uneven bonds, angles 83 to 97°]. F1, F2, F3, F4 and F6 have 1 Mo at 1.79 to 1.82 Å. F5 has 2 Mo at 2.05 Å (179° apart).", "The strongest bonds, judged by their lengths, form separate Mo₄F₂₀ groups, and the shortest contact between those is F–F at 2.67 Å.", "Formation energy: −2.737 eV per atom, from bcc Mo (space group Im-3m) and F₂ molecules.", "Magnetism: ferrimagnetic, with no net moment. Its opposed Mo moments are equal, as in an antiferromagnet, and it counts as ferrimagnetic only because no symmetry relates their sites. Spins are opposed in all of the Mo1–Mo2 pairs at 4.10 Å and in all at 4.92 Å. The pairs that F bridges at over 140° are Mo–F–Mo at 4.10 Å (179°), all opposed. The moments within atomic spheres, whose radii are about 0.4 of each atom's shortest bond and so grow with it, are Mo1 0.48, Mo2 −0.48, F4 0.06, F6 −0.06 μB. r²SCAN searched the magnetic orders from 23 collinear starts, and its best with opposed spins was then relaxed in r²SCAN0, as were parallel spins. In r²SCAN0 it lies 15.8 meV per Mo below them. In r²SCAN itself, the best order with opposed spins lies 29 meV per Mo below parallel spins.", "r²SCAN had relaxed the crystal to 14.60 Å³ per atom.", "Band gap (r²SCAN0): 3.69 eV, direct, at the zone-boundary point k = (0.5, 0.5, −0.5). Both edges belong to the spin of the negative moments. The valence bands are as high at Γ, to within 0.01 eV. The conduction bands are as low at Γ, to within 0.01 eV. On this structure r²SCAN's gap is 0.82 eV, and direct. Here k is in the reciprocal axes of the conventional cell."]}, "run_times": {"this_calculation": ["r²SCAN single point, 31 runs (spin-polarised): from 5 s (24 atoms, 45 k-points, light settings) to 32 s (48 atoms, 3×3×3 k-mesh, light settings) on 16 vCPUs, summing to 6.2 min.", "r²SCAN single point, 3 runs (24 atoms): from 10 s (45 k-points, light settings) to 14 s (24 k-points, spin-polarised) on 4 vCPUs (AMD EPYC), summing to 37 s.", "r²SCAN relaxation, 6 runs (spin-polarised): from 12 s (24 atoms, 120 k-points, 2 steps) to 32 s (48 atoms, 3×3×3 k-mesh, 9 steps) on 16 vCPUs (AMD EPYC), summing to 2.1 min.", "r²SCAN0 single point, 3 runs (24 atoms, 24 k-points, spin-polarised): 47 s to 1.8 min each on 16 vCPUs, summing to 3.5 min.", "PBEsol+U single point, 4 runs (24 atoms, 9 k-points, spin-polarised): 6 to 7 s each on 4 vCPUs (AMD EPYC), summing to 27 s.", "PBEsol+U search for the lowest filling of the orbitals, 2 runs (24 atoms, 9 k-points, spin-polarised, light settings): 59 to 89 s each on 4 vCPUs (AMD EPYC).", "r²SCAN0 single point, 2 runs (24 atoms, 24 k-points, spin-polarised): 2.9 to 4.7 min each on 16 vCPUs.", "r²SCAN0 relaxation, 2 runs (24 atoms, 24 k-points, spin-polarised, 9 steps): 3.5 to 4.0 min each on 16 vCPUs (AMD EPYC).", "r²SCAN single point with band energies, 2 runs (24 atoms, 120 k-points, spin-polarised): 18 s (bands at 52 k-points) and 24 s (bands at 123 k-points) on 16 vCPUs (AMD EPYC).", "r²SCAN0 single point with band energies (24 atoms, 24 k-points, bands at 2 k-points, spin-polarised): 4.1 min on 16 vCPUs (Intel Xeon).", "Together these used 8.7 vCPU-hours."]}}